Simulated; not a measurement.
{"formula": "C12H15NO5", "space_group": "P2_1", "property": "band gap", "method": {"name": "HSE06, without phonons or spin–orbit coupling, but for the values that name the coupling", "program": "dft", "known_error": ""}, "notes": ["Coordinates of k are in the reciprocal axes of the conventional cell."], "values": {"band_gap_eV": 3.51, "gap_type": "indirect, but nearly direct", "valence_top_at": "zone-boundary point k = (0.5, 0, −0.5)", "conduction_bottom_at": "zone-boundary point k = (0, 0, 0.5)", "least_direct_gap_eV": 3.54, "least_direct_gap_at": "zone-boundary point k = (0.5, 0, −0.5)", "band_gap_with_spin_orbit_eV": 3.51}, "structure": {"cell": {"a": 7.05, "b": 6.796, "c": 11.498, "beta": 98.88}, "sites": [["C", "2a", 0.0809, 0.0004, 0.1474], ["C", "2a", 0.1057, 0, 0.9551], ["C", "2a", 0.1088, 0.0043, 0.2784], ["C", "2a", 0.0887, 0.491, 0.033], ["C", "2a", 0.2115, 0.0066, 0.0678], ["C", "2a", 0.1857, 0.1717, 0.5941], ["C", "2a", 0.2187, 0.4257, 0.7294], ["C", "2a", 0.2532, 0.9611, 0.5994], ["C", "2a", 0.2476, 0.493, 0.1247], ["C", "2a", 0.2703, 0.4714, 0.8597], ["C", "2a", 0.3277, 0.3188, 0.5528], ["C", "2a", 0.3842, 0.4504, 0.6608], ["H", "2a", 0.0464, 0.1823, 0.5374], ["H", "2a", 0.1595, 0.009, 0.8723], ["H", "2a", 0.1651, 0.8617, 0.3136], ["H", "2a", 0.1552, 0.8701, 0.6413], ["H", "2a", 0.2106, 0.1194, 0.3128], ["H", "2a", 0.2044, 0.4923, 0.2134], ["H", "2a", 0.2509, 0.9052, 0.5101], ["H", "2a", 0.3647, 0.0198, 0.0898], ["H", "2a", 0.3435, 0.4505, 0.4069], ["H", "2a", 0.3487, 0.611, 0.8702], ["H", "2a", 0.3612, 0.3551, 0.9035], ["H", "2a", 0.4106, 0.6029, 0.639], ["H", "2a", 0.4569, 0.9717, 0.7429], ["H", "2a", 0.4537, 0.2403, 0.5316], ["H", "2a", 0.4882, 0.8905, 0.2845], ["O", "2a", 0.0645, 0.5489, 0.6784], ["O", "2a", 0.1668, 0.2266, 0.7136], ["O", "2a", 0.2394, 0.4226, 0.4517], ["O", "2a", 0.4201, 0.4962, 0.1139], ["O", "2a", 0.4458, 0.9413, 0.6582], ["N", "2a", 0.0982, 0.4886, 0.9136]], "relaxed_in": "r²SCAN+rVV10", "starting_structure": "a measured one from the Crystallography Open Database"}, "ground_state": {"method": "r²SCAN+rVV10", "program": "dft", "energy_above_hull_meV_per_atom": 228, "band_gap_eV": 2.78, "magnetic_order": "none"}, "notes_on_the_results": {"notes": ["Spin–orbit coupling doesn't change the gap in r²SCAN on this structure, and so is taken not to change HSE06's.", "The remaining notes are on the crystal's structure and ground state.", "Its volume ends 6% smaller than in the measured structure from which it began. The calculation leaves out thermal and zero-point expansion."]}, "run_times": {"this_property": ["HSE06 single point with band energies (66 atoms, 18 k-points, bands at 6 k-points): 48 s on 16 vCPUs (Intel Xeon).", "r²SCAN single point, 2 runs (66 atoms): 11 s (18 k-points) and 30 s (90 k-points) on 16 vCPUs (Intel Xeon).", "r²SCAN single point with band energies, 3 runs (66 atoms, 18 k-points): from 14 s (bands at 11 k-points) to 53 s (bands at 69 k-points) on 16 vCPUs (Intel Xeon), summing to 1.9 min.", "r²SCAN+SOC single point with band energies (66 atoms, 18 k-points, with a search for the band edges over many further k-points): 4.7 min on 16 vCPUs (Intel Xeon).", "Together these used 2.2 vCPU-hours.", "Of these, the runs added for a study of the band edges with spin–orbit coupling (methods run: r²SCAN, r²SCAN+SOC) used 1.9 vCPU-hours.", "A calculation may also rest on runs that weren't added for it."]}}